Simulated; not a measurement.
{"formula": "Cs2LaUSe4", "space_group": "P2/m", "property": "band gap", "method": {"name": "HSE06, without phonons or spin–orbit coupling", "program": "dft", "known_error": "We have no test on such magnets, and in our tests on four magnetic dioxides of actinides HSE06 missed the measured gap by 0.3 eV on average."}, "notes": ["The least direct gap is taken within one spin.", "HSE06 with spin–orbit coupling isn't set up here for magnets.", "Spin–orbit coupling, which is left out, splits a partly filled f shell, and may change this gap markedly.", "Coordinates of k are in the reciprocal axes of the conventional cell.", "The remaining notes are on the crystal's structure and ground state.", "A partly filled 5f shell has several states in r²SCAN, and a calculation can end in one that is up to 0.1 eV per atom above the lowest, with another gap and another ranking of the magnetic orders.", "The ground state's moments on uranium are the spins alone, without the orbital moments that spin–orbit coupling brings. The real moments on uranium, and their order, may be quite different, or they may vanish.", "r²SCAN puts the filled 5f levels of uranium too high and the empty ones too low, so the real gap may be much wider than r²SCAN's.", "r²SCAN+rVV10 can choose the wrong magnetic order, or give one to a crystal that really has none."], "caution": "The crystal's structure or ground state is in some doubt; see the notes after the results.", "structure": {"cell": {"a": 7.63, "b": 4.402, "c": 8.701, "beta": 106.97}, "sites": [["Cs", "1a", 0, 0, 0], ["Cs", "1e", 0.5, 0.5, 0], ["La", "1f", 0, 0.5, 0.5], ["U", "1g", 0.5, 0, 0.5], ["Se", "2m", 0.2362, 0, 0.6926], ["Se", "2n", 0.2739, 0.5, 0.3087]], "relaxed_in": "r²SCAN+rVV10", "starting_structure": "a calculated one from the Alexandria database"}, "values": {"band_gap_eV": 0.92, "gap_type": "indirect, but nearly direct", "valence_top_at": "Γ", "conduction_bottom_at": "zone-boundary point k = (0.5, 0.5, −0.5)", "least_direct_gap_eV": 0.94, "least_direct_gap_at": "Γ", "band_gap_with_spin_orbit_eV": null}, "ground_state": {"method": "r²SCAN+rVV10", "program": "dft", "energy_above_hull_meV_per_atom": 2, "band_gap_eV": 0.19, "magnetic_order": "ferromagnetic", "kind_of_order_is_decided_in_this_method": false}, "notes_on_the_results": {"notes": ["Both edges belong to the majority spin.", "The remaining notes are on the crystal's structure and ground state.", "The magnetic order is undecided, since the states that were compared may fill their orbitals differently."]}, "run_times": {"this_property": ["HSE06 single point with band energies, 3 runs (8 atoms, 45 k-points, bands at 7 k-points, spin-polarised): 7.4 to 16 min each on 16 vCPUs (Intel Xeon), summing to 33 min.", "PBEsol+U single point, 2 runs (8 atoms, 12 k-points, spin-polarised): 9 to 53 s each on 4 vCPUs (AMD EPYC).", "PBEsol+U search for the lowest filling of the orbitals (8 atoms, 12 k-points, spin-polarised, light settings): 2.3 min on 4 vCPUs (Intel Xeon).", "Together these used 9.1 vCPU-hours."]}}